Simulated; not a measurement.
{"formula": "NbMn2Pt9", "space_group": "P4/mmm", "property": "electric field gradients and quadrupole couplings", "method": {"name": "r²SCAN", "program": "dft", "known_error": "These runs use the DFT code's usual PAW data, as the ground state did."}, "notes": ["The gradients are for atoms at rest. Vzz is the tensor's principal value of largest size. A coupling is the size of eQVzz/h, for the isotope's tabulated quadrupole moment Q (Stone, IAEA, INDC(NDS)-0833, 2021). A site's number counts its element's sites in the structure's order.", "Spin–orbit coupling is left out, which can move the gradients at and beside Pt. In our tests it moved some heavy elements' by next to nothing, and Bi's in Bi₂Se₃ by over half.", "The gradients are those of the magnetic state, whose order, uneven filling of the orbitals or slight distortion can give a site a gradient or an asymmetry that the structure's symmetry forbids. Where it makes a site's atoms differ, the largest is given. An NQR line leaves out the hyperfine field of that order, which would split it.", "The remaining notes are on the crystal's structure and ground state.", "r²SCAN can give a metal moments that are too large, or that the real one lacks, and can choose the wrong order."], "caution": "Some of these results are doubtful; see the notes after them.", "values": {"sites": {"Nb": {"Vzz_1e21_V_per_m2": -0.49, "asymmetry": 0.0, "isotope": "93Nb", "quadrupole_coupling_size_MHz": 3.75, "highest_NQR_line_MHz": 0.626}, "Mn": {"Vzz_1e21_V_per_m2": 0.39, "asymmetry": 0.0, "isotope": "55Mn", "quadrupole_coupling_size_MHz": 3.13, "highest_NQR_line_MHz": 0.939}, "Pt1": {"Vzz_1e21_V_per_m2": -7.9, "asymmetry": 0.0, "Vzz_axis": "along c"}, "Pt2": {"Vzz_1e21_V_per_m2": -2.31, "asymmetry": 0.86, "Vzz_axis": "at right angles to c"}, "Pt3": {"Vzz_1e21_V_per_m2": -2.05, "asymmetry": 0.0, "Vzz_axis": "along c"}, "Pt4": {"Vzz_1e21_V_per_m2": -4.92, "asymmetry": 0.25, "Vzz_axis": "at right angles to c"}}}, "structure": {"cell": {"a": 3.936, "c": 11.796}, "sites": [["Nb", "1a", 0, 0, 0], ["Mn", "2g", 0, 0, 0.3384], ["Pt", "1c", 0.5, 0.5, 0], ["Pt", "2e", 0, 0.5, 0.5], ["Pt", "2h", 0.5, 0.5, 0.333], ["Pt", "4i", 0, 0.5, 0.1654]], "relaxed_in": "r²SCAN", "starting_structure": "a calculated one from the Alexandria database"}, "ground_state": {"method": "r²SCAN", "program": "dft", "energy_above_hull_meV_per_atom": 7, "magnetic_order": "ferromagnetic", "kind_of_order_is_decided_in_this_method": false}, "notes_on_the_results": {"notes": ["At Pt2, a coarser mesh of k-points changes the gradient by 6%.", "At Pt3, a coarser mesh of k-points changes the gradient by 13%.", "By Löwdin's projections in the DFT code, Pt1's d orbitals hold 8.92 electrons, and dxy + dx²−y² − (dxz + dyz)/2 − dz² is −0.05, with z along the axis of Vzz; Pt2's d orbitals hold 9.02 electrons, and dxy + dx²−y² − (dxz + dyz)/2 − dz² is +0.10, with z along the axis of Vzz; Pt4's d orbitals hold 8.95 electrons, and dxy + dx²−y² − (dxz + dyz)/2 − dz² is +0.02, with z along the axis of Vzz. These counts move charge from anions to cations, so they compare only between sites with like neighbours, and to about 0.03 electron. A positive imbalance makes Vzz more positive, but uneven p orbitals, which aren't counted, often outweigh it.", "The gradient at Pt1, Pt2, Pt3 and Pt4 is what is left of large parts that cancel.", "At Nb and Mn, a coarser mesh of k-points may change the gradient by up to a quarter, or by 0.04 × 10²¹ V/m² where it is small.", "We haven't compared a gradient at Pt1, Pt2, Pt3 and Pt4 with measurement, so the known error doesn't cover it.", "Where the asymmetry is near 1, Vzz's sign and axis say little.", "The remaining notes are on the crystal's structure and ground state.", "The magnetic order is undecided, since the lowest states are too close to rank with confidence."]}, "run_times": {"this_property": ["r²SCAN single point with electric field gradients (12 atoms, 1,014 k-points, spin-polarised): 96 s on 16 vCPUs (Intel Xeon).", "r²SCAN single point with electric field gradients on a coarser k-mesh as a check (12 atoms, 486 k-points, spin-polarised): 4.2 min on 4 vCPUs (Intel Xeon).", "r²SCAN single point (12 atoms, 648 k-points, spin-polarised): 42 s on 16 vCPUs (AMD EPYC).", "Together these used 54 vCPU-minutes."]}}